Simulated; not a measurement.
{"formula": "HfTi6In5", "space_group": "Immm", "property": "relaxed structure and formation energy", "method": {"name": "r²SCAN", "program": "dft", "known_error": "On alloys and other crystals with few anions or none in our tests, it missed measured formation enthalpies by 0.05 eV per atom and volumes by 1.5% on average. Its competing phases and elements may have used any of our builds. Put on one zero, their energies agreed within 0.13 meV per atom in nine of ten, but about one magnetic run in fifty ended in another state."}, "notes": ["A learned potential took the relaxation's first steps, and DFT finished it. No distortion of lower symmetry was looked for, except any that an order of spins or orbitals brings, so the crystal may be unstable against one.", "The values with spin–orbit coupling rest on a further run, with no atom moved and the spins started along c. All the others leave it out.", "The hull is built from a list of measured and predicted phases of these elements, in the same method. Most of those were relaxed by a learned potential and then loosely by DFT, which in a few left the potential's cell as it was.", "In our tests the cohesive energies of 22 transition metals missed by 0.4 eV per atom on average, and a compound carries its elements' errors in proportion.", "The states at the Fermi level are averaged over about 0.1 eV.", "A label such as Ti1 counts that element's sites, in the structure's order.", "The formation energy is relative to hcp Hf, ω-Ti (lower in r²SCAN than its usual form) and tetragonal In.", "Our list of phases has no other structure of this formula, so none was compared.", "r²SCAN can give a metal moments that are too large, or that the real one lacks, and can choose the wrong order."], "caution": "Some of these results are doubtful; see the notes after them.", "values": {"formation_energy_eV_per_atom": -0.21, "energy_above_hull_meV_per_atom": 35, "cohesive_energy_eV_per_atom": 4.08, "band_gap_eV": 0.0, "states_at_fermi_level_per_eV_per_atom": 0.66, "unenhanced_sommerfeld_coefficient_mJ_per_K2_per_mol_of_atoms": 1.56, "density_g_per_cm3": 7.4, "volume_Å3_per_atom": 19.45, "magnetic_order": "antiferromagnetic", "kind_of_order_is_decided_in_this_method": false, "net_moment_μB_per_formula_unit": 0.0, "formation_energy_with_spin_orbit_eV_per_atom": -0.215, "band_gap_with_spin_orbit_eV": 0.0, "states_at_fermi_level_with_spin_orbit_per_eV_per_atom": 0.66, "dimensions_of_bonding": 3, "is_polar": false, "nearest_neighbours_Å": {"Hf–In": 2.98, "Ti–In": 2.99, "Ti–Ti": 3.0, "In–In": 3.02}, "neighbours": {"Hf": "4 In at 2.98 Å and 8 Ti (4 at 3.00 and 4 at 3.03 Å) [cuboctahedron]", "Ti1": "6 In (2 at 2.99, 2 at 3.03 and 2 at 3.06 Å), 2 Hf at 3.00 Å and 4 Ti at 3.01 Å [cuboctahedron]", "Ti2": "4 Ti (2 at 3.00 and 2 at 3.01 Å), 7 In at 3.01 to 3.06 Å and 1 Hf at 3.03 Å [cuboctahedron]", "In1": "4 In at 3.02 Å and 8 Ti (4 at 3.03 and 4 at 3.04 Å) [cuboctahedron]", "In2": "8 Ti (6 at 3.02 and 2 at 3.06 Å) and 4 In at 3.02 Å [cuboctahedron]", "In3": "2 Hf at 2.98 Å, 8 Ti (2 at 2.99, 4 at 3.01 and 2 at 3.06 Å) and 2 In at 3.02 Å [cuboctahedron]"}, "lowest_mixture_of_other_formulas": [{"formula": "TiIn", "space_group": "P4/mmm", "share_of_atoms": 0.467, "formation_energy_eV_per_atom": -0.263, "structure_is_from": "the Materials Project"}, {"formula": "Ti2In", "space_group": "I4/mmm", "share_of_atoms": 0.4, "formation_energy_eV_per_atom": -0.227, "structure_is_from": "OQMD"}, {"formula": "Hf5In3", "space_group": "P4/mmm", "share_of_atoms": 0.133, "formation_energy_eV_per_atom": -0.231, "structure_is_from": "Alexandria"}], "energy_above_that_mixture_meV_per_atom": 35}, "structure": {"cell": {"a": 4.226, "b": 8.6, "c": 12.84}, "sites": [["Hf", "2a", 0, 0, 0], ["Ti", "4h", 0, 0.2526, 0.5], ["Ti", "8l", 0, 0.2493, 0.1669], ["In", "2d", 0.5, 0, 0.5], ["In", "4i", 0, 0, 0.332], ["In", "4j", 0.5, 0, 0.1641]], "relaxed_in": "r²SCAN", "before_relaxation": {"source": "a calculated one from the Alexandria database", "space_group": "Immm", "cell": {"a": 4.263, "b": 8.331, "c": 13.05}, "sites": [["Hf", "2a", 0, 0, 0], ["Ti", "4h", 0, 0.2556, 0.5], ["Ti", "8l", 0, 0.2456, 0.166], ["In", "2d", 0.5, 0, 0.5], ["In", "4i", 0, 0, 0.3336], ["In", "4j", 0.5, 0, 0.1657]]}}, "notes_on_the_results": {"notes": ["The magnetic order is undecided, since the lowest states are too close to rank with confidence.", "In its magnetic order, a distortion shifts atoms by up to 0.02 Å, which is averaged out in the structure that is given."]}, "run_times": {"relaxation_and_ground_state": ["The learned potential PET-MAD, first guess at the structure, which DFT may not use (12 atoms): 10 s on 4 vCPUs (AMD EPYC).", "r²SCAN single point, 2 runs (12 atoms): 17 s (189 k-points, light settings) and 23 s (48 k-points, spin-polarised) on 4 vCPUs (AMD EPYC).", "r²SCAN single point, 33 runs (spin-polarised): from 11 s (12 atoms, 189 k-points, light settings) to 80 s (24 atoms, 150 k-points, light settings) on 16 vCPUs (AMD EPYC), summing to 17 min.", "r²SCAN relaxation (12 atoms, 189 k-points, spin-polarised, 6 steps): 2.2 min on 16 vCPUs (AMD EPYC).", "r²SCAN single point (12 atoms, 189 k-points, spin-polarised, light settings): 98 s on 16 vCPUs (AMD EPYC).", "r²SCAN single point (12 atoms, 48 k-points, spin-polarised): 1.9 min on 4 vCPUs (AMD EPYC).", "r²SCAN relaxation, 4 runs (spin-polarised, 5 steps): from 19 s (12 atoms, 144 k-points) to 53 s (24 atoms, 72 k-points) on 16 vCPUs (AMD EPYC), summing to 2.5 min.", "r²SCAN single point with band energies (12 atoms, 400 k-points, bands at 258 k-points, spin-polarised): 81 s on 16 vCPUs (AMD EPYC).", "r²SCAN single point with density of states (12 atoms, 128 k-points, 1,024-point k-mesh for the density of states, spin-polarised): 58 s on 16 vCPUs (AMD EPYC).", "r²SCAN+SOC single point with density of states (12 atoms, 128 k-points, 1,024-point k-mesh for the density of states): 3.4 min on 16 vCPUs (AMD EPYC).", "Together these used 7.9 vCPU-hours."]}}